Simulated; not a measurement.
{"formula": "RhPd4Au", "space_group": "C2/m", "property": "plasma frequency and Fermi velocity", "method": {"name": "r²SCAN", "program": "The DFT code and BoltzTraP2 26.3.1", "known_error": "In our tests on 28 metals, its plasma frequencies missed the measured ones by 13% in the median and were mostly too high, most of all in the magnets Fe and FeSn, at 1.7 and 2.6 times the measured."}, "notes": ["BoltzTraP2 interpolated the bands from 6188 irreducible k-points. The sums over the Fermi surface are at 300 K, without spin–orbit coupling. The plasma frequency is Drude's, unscreened. All electrons are taken to have one mean free path λ, which isn't calculated. Correlations that make electrons heavier are left out.", "These are the figures of the magnetic order that is given, and can change much with that order.", "The remaining notes are on the crystal's structure and ground state.", "The magnetic orders were compared without spin–orbit coupling, which is strong on Rh, and can change which is lowest.", "r²SCAN can give a metal moments that are too large, or that the real one lacks, and can choose the wrong order."], "structure": {"cell": {"a": 9.649, "b": 5.565, "c": 6.81, "beta": 90.16}, "sites": [["Rh", "4i", 0.0806, 0, 0.6628], ["Pd", "4g", 0, 0.2442, 0], ["Pd", "4i", 0.2484, 0, 0.9937], ["Pd", "8j", 0.167, 0.248, 0.3336], ["Au", "4i", 0.416, 0, 0.329]], "relaxed_in": "r²SCAN", "starting_structure": "a calculated one from the Alexandria database"}, "values": {"plasma_frequency_eV": 5.09, "rms_fermi_velocity_1e5_m_per_s": 4.0, "resistivity_times_mean_free_path_1e-16_ohm_m2": 9.57, "lowest_plasma_frequency_eV": 4.64, "highest_plasma_frequency_eV": 5.54, "resistivity_times_mean_free_path_along_best_axis_1e-16_ohm_m2": 7.96, "resistivity_times_mean_free_path_along_worst_axis_1e-16_ohm_m2": 12.2, "spin_polarisation_of_current_percent": 25}, "ground_state": {"method": "r²SCAN", "program": "dft", "energy_above_hull_meV_per_atom": 68, "magnetic_order": "ferromagnetic"}, "notes_on_the_results": {"notes": ["The plasma frequency is 5.54 eV along b, 5.04 at 2° from a and 4.64 at 2° from the normal to the ab plane, with a root mean square of 5.09.", "The resistivity times λ is 7.96 × 10⁻¹⁶ Ω m² along b, 9.42 at 3° from the normal to the bc plane and 12.2 at 3° from c, with a harmonic mean of 9.57.", "The mean plasma frequency is 4.02 eV for the majority spin and 3.12 eV for the minority spin, which add in squares. In these sums the two spins have 0.15 and 0.79 states per eV and atom, with root-mean-square velocities of 7.82 and 2.69 × 10⁵ m/s. With one relaxation time, the current's spin polarisation is 25%, in favour of the majority spin."]}, "run_times": {"this_property": ["r²SCAN single point with band energies, 35 runs (12 atoms, 486 k-points, spin-polarised): from 32 s (bands at 326 k-points) to 2.7 min (bands at 270 k-points) on 16 vCPUs, summing to 39 min.", "BoltzTraP2, band interpolation and Boltzmann transport, 4 runs (12 atoms): from 31 s (35 bands, 134 irreducible k-points) to 57 s (36 bands, 2,220 irreducible k-points) on 4 vCPUs (AMD EPYC), summing to 2.8 min.", "BoltzTraP2, band interpolation and Boltzmann transport (12 atoms, 36 bands, 6,188 irreducible k-points): 2.9 min on 32 vCPUs (Intel Xeon).", "Together these used 12 vCPU-hours."]}}